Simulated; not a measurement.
{"property": "capture of carriers at a defect's level", "host": "α-quartz SiO₂", "formula": "SiO2", "space_group": "P3_221", "defect": "Ag on a site of Si", "symbol": "Ag_Si", "level": "(-1/-2)", "series": ["Capture at the levels of Ag_Si in α-quartz SiO₂", "Capture at the (-1/-2) level of Ag_Si in α-quartz SiO₂, alone and with a neighbouring defect", "Capture at the (-1/-2) level of defects on a site of Si in α-quartz SiO₂", "Capture at the (-1/-2) level of Ag on a cation's site, in several hosts"], "method": "Every value is calculated by DFT, and not measured, in our plane-wave PAW DFT code. Each is under its method's name: the screened hybrid HSE06; DD-r²SCAN, which is r²SCAN with a share of 1/ε∞ = 0.417 of unscreened exact exchange; the middle-range hybrid HISS; or plain r²SCAN, whose gap is too narrow. The cell has 144 sites, on r²SCAN's lattice, with one mean-value k-point and smooth cutoffs centred on 510 eV (HSE06 and HISS) and 540 eV (DD-r²SCAN and r²SCAN). Each charge's start came from a search of many sites, shapes and spins in r²SCAN and HSE06. HSE06 relaxed those starts. To find two states that a downhill path joins, one charge's structure is then given the other charge and relaxed. Each method relaxed both states at those spins, and followed each along the line through the minima, with closed shells kept unpolarised. Lower electronic states were searched for at both minima's structures, and not at the other points. The points take a looser SCF tolerance than the default, which moved a test's energy by under 0.2 meV. Where the carrier leaves its orbital on the defect, the difference of the two curves is extended as a straight line. Levels have Kumagai and Oba's correction (Phys. Rev. B 89, 195205), and count from that method's own band edges. The ions beyond the cell are added, as a second vibration that a point charge displaces, to the relaxation energies, Huang–Rhys factors, light, barriers and cross-sections. Cross-sections follow Alkauskas, Yan and Van de Walle (Phys. Rev. B 90, 075202), on each method's anharmonic curves. All take HSE06's electron–phonon coupling with the bands within 26 meV of the edge, uncorrected for the cell's charge, and a point charge's Sommerfeld factor at HSE06's harmonic mean mass. That analysis is by our own code. There is no spin–orbit coupling, dispersion term, vibrational entropy or narrowing of the gap by vibrations.", "lab_check": {"result": "This kind missed most of the marks that were set before it was compared with measurements. Only its levels passed. The figures are HSE06's, mostly for Si, Ge and GaN, and no gate oxide or silicon nitride was checked.", "levels": "Passed in HSE06 and DD-r²SCAN, and missed in the other two. 55 of 57 were found, and missed by 0.13 eV on average (10% of the gap), and by up to 0.67. DD-r²SCAN's missed by 0.13, HISS's by 0.18 and r²SCAN's by 0.28. Differences within a host missed by 0.14 eV, which is 90% of their mean size, though those over 0.2 eV had the right sign in 93% of pairs. The only three in oxides (Ga₂O₃ and ZnO) were all about 0.4 eV too shallow (34 to 71% of their depth). HSE06's gaps of GaN and AlN are 8% too narrow, and the other hybrids' 5 to 16% too wide. Oxides' gaps may be further off.", "relaxation_energies": "Missed. 20 were too large by 0.17 eV on average (53% of the measured mean), as an offset and not a factor, and the other hybrids' were larger still. In GaN about 0.07 eV of that comes from how the measured ones are defined. Changes within a host were good to 28%, and those over 0.1 eV had the right sign in 96% of pairs. Ten phonon energies were 37% too low, largely as they leave out the ions beyond the cell.", "light": "Missed. All 16 energies were too low, by 0.45 eV on average (17%; DD-r²SCAN's missed by 12% and HISS's by 11%) and by up to 1.3 in ZnO, though changes over 0.2 eV within a host all had the right sign. Ten widths in GaN were within 11% on average, but their order was unreliable.", "cross_sections": "Missed badly. 30 of 44 got a value. The 16 that release under three times their relaxation energy were off by a median factor of 10, and by up to 10⁵. The other 14 were off by a median factor of about 6,000, and by up to 10¹⁰ or more, nearly all too low, as were all 7 at attractive centres.", "barriers": "Missed. The cross-sections' own had a value for only 11, which missed by 0.02 eV on average, or as much as their size. Of the 16 classical barriers on the curves, 8 were under 0.1 eV, and the rest were 0.12 to 2.3 eV. So a high barrier or a small cross-section here doesn't show that the real capture is slow."}, "known_error": "A random sample, of 69 levels of 25 defects, was repeated in HSE06 in a cell about twice as large, at one k-point. In gaps over 2 eV the levels moved by 0.3% of the gap on average, the relaxation energies by 1.5% of their mean and the barriers by 5% of theirs. In narrower gaps those were 1.3%, 7% and 27%, the last mostly in a few cases. Cross-sections typically moved under twofold, but at worst by over 10⁵ (in Ge). By the later, fuller set of those repeats, about one in nine distances between the minima, and one in seven Huang–Rhys factors, moved by 10% or more. Searching 26 crossings in all coordinates changed their barriers by about 20% of their mean, and lowered 5 by over 0.1 eV. In a small cell, VASP's HSE06 repeated 172 sums of the two relaxation energies to 0.3% of their mean in the wider gaps, and to 0.5% in the narrower. In one more it ended in another electronic state, and was 55% higher. A barrier that rests on an extended curve is rough. Searching 47 defects again, with three times the random moves, found a state that was over 0.1 eV lower at 5 of their 154 stable charges (3%), all in oxides.", "definitions": "Q is the mass-weighted distance along the straight line from the higher charge's minimum (x = 0) to the lower's (x = 1). A charge's relaxation energy is its energy at the other's structure above its own minimum. Its phonon energy is from the cell's curvature along Q about that minimum, and its Huang–Rhys factor counts the phonons in its relaxation. A barrier on the curves is the least classical energy at which the two states meet, with the carrier at its band's edge. Tunnelling or a crossing off the line can make a real activation energy far lower, and a repulsive centre's field adds to it. Marcus's is (released − λ)²/4λ, for the mean relaxation energy λ, where the two are within twofold. A capture is inverted if it releases more than the final charge's relaxation energy. Light's energies are vertical ones, between the level and that band's edge. They're given where they lie in the gap and both charges keep the carrier on the defect, and don't show that it glows. A width is at half height, for a Gaussian. It takes one vibration along the line for all those in the cell, and so is narrower than they would give wherever soft and stiff ones both take part. A cross-section is for direct capture by many phonons alone, into one final structure, and is the coefficient over √(3kT/m), with the density-of-states mass. It leaves out capture through excited or hydrogen-like states, other vibrations, Auger capture and light, so a real one can be far larger. The carrier is taken to be in its band, though many oxides trap holes by themselves. A host's atom between the sites, with an empty site beside it, has sometimes just swung aside by about 1 Å, with its bonds whole. A small v is a vacancy.", "notes_with_values_in_HSE06_unless_they_name_another_method": ["Some of these results are doubtful; see the notes after them."], "band_gap_eV": {"HSE06": 7.82, "DD-r²SCAN": 10.58, "HISS": 8.97, "r²SCAN": 6.61}, "level_above_valence_band_eV": {"HSE06": 4.57, "DD-r²SCAN": 5.95, "HISS": 5.13, "r²SCAN": 3.83}, "distance_between_the_minima_u½Å": {"HSE06": 9.07, "DD-r²SCAN": 9.91, "HISS": 9.69, "r²SCAN": 8.5}, "longest_move_of_an_atom_Å": {"HSE06": 0.6, "DD-r²SCAN": 0.72, "HISS": 0.68, "r²SCAN": 0.59}, "part_of_each_relaxation_energy_from_ions_beyond_the_cell_eV": 0.33, "states": [{"charge": -1, "net_spin_μB": 0, "structure_in_HSE06": "One Ag lies on a 4-fold site of Si, with 4 O at 1.93 to 1.95 Å.", "relaxation_energy_eV": {"HSE06": 1.17, "DD-r²SCAN": 1.46, "HISS": 1.41, "r²SCAN": 0.95}, "phonon_energy_meV": {"HSE06": 15, "DD-r²SCAN": 16, "HISS": 15, "r²SCAN": 13}, "Huang_Rhys_factor": {"HSE06": 61.0, "DD-r²SCAN": 75.0, "HISS": 73.0, "r²SCAN": 49.0}}, {"charge": -2, "net_spin_μB": 1, "structure_in_HSE06": "One Ag lies 0.59 Å from a 4-fold site of Si, with 4 O at 1.99 to 2.19 Å.", "relaxation_energy_eV": {"HSE06": 1.54, "DD-r²SCAN": 1.8, "HISS": 1.76, "r²SCAN": 1.38}, "phonon_energy_meV": {"HSE06": 16, "DD-r²SCAN": 17, "HISS": 17, "r²SCAN": 15}, "Huang_Rhys_factor": {"HSE06": 80.0, "DD-r²SCAN": 90.0, "HISS": 88.0, "r²SCAN": 71.0}}], "electron_capture": {"reaction": "Ag_Si(-1) + e⁻ → Ag_Si(-2)", "centre": "repulsive", "energy_released_eV": {"HSE06": 3.26, "DD-r²SCAN": 4.63, "HISS": 3.84, "r²SCAN": 2.78}, "barrier_on_the_curves_eV": {"DD-r²SCAN": "not found, as the level stops moving", "HISS": "not found, as the level stops moving"}, "Marcus's_barrier_eV": {"HSE06": 0.66, "DD-r²SCAN": 1.37, "HISS": 0.81, "r²SCAN": 0.56}, "emitted_light_eV": {"HSE06": 1.71, "DD-r²SCAN": 2.82, "HISS": 2.08, "r²SCAN": 1.4}, "its_width_at_0_K_eV": {"HSE06": 0.5, "DD-r²SCAN": 0.5, "HISS": 0.5, "r²SCAN": 0.5}, "absorbed_light_that_frees_the_carrier_eV": {"HSE06": 4.43, "DD-r²SCAN": 6.09, "HISS": 5.25, "r²SCAN": 3.73}, "doubts_on_the_cross_section": "A point charge overstates the repulsion of so heavy or weakly screened a carrier.", "direct_multiphonon_cross_section_at_300_K_cm²": {"HSE06": "under 1e-24", "r²SCAN": "under 1e-24"}, "in_HSE06": {"coupling_eV_per_u½Å": 0.0039, "coupling_taken_at": "Ag_Si(-2)", "Sommerfeld_factor_at_300_K": 3.5e-05}}, "hole_capture": {"reaction": "Ag_Si(-2) + h⁺ → Ag_Si(-1)", "centre": "attractive", "energy_released_eV": {"HSE06": 4.57, "DD-r²SCAN": 5.95, "HISS": 5.13, "r²SCAN": 3.83}, "barrier_on_the_curves_eV": {"HSE06": "over 2.5", "DD-r²SCAN": "over 2.5", "HISS": "over 2.5", "r²SCAN": "not found, as too few points count"}, "Marcus's_barrier_eV": {"HSE06": 1.89, "DD-r²SCAN": "over 2.5", "HISS": 2.0, "r²SCAN": 1.53}, "emitted_light_eV": {"HSE06": 3.39, "DD-r²SCAN": 4.49, "HISS": 3.73, "r²SCAN": 2.88}, "its_width_at_0_K_eV": {"HSE06": 0.51, "DD-r²SCAN": 0.51, "HISS": 0.51, "r²SCAN": 0.5}, "absorbed_light_that_frees_the_carrier_eV": {"HSE06": 6.11, "DD-r²SCAN": 7.76, "HISS": 6.89, "r²SCAN": 5.21}, "doubts_on_the_cross_section": "In HSE06 the capture releases over three times its relaxation energy, where one vibration gives far too little, and other routes usually take over. The coupling along the line is very weak, as it is where symmetry forbids it, so other vibrations, or a band just past the edge, may carry the capture. An attractive centre often captures much faster through its hydrogen-like states.", "direct_multiphonon_cross_section_at_300_K_cm²": {"HSE06": "under 1e-24", "DD-r²SCAN": "under 1e-24", "HISS": "under 1e-24"}, "in_HSE06": {"coupling_eV_per_u½Å": 0.0, "coupling_taken_at": "Ag_Si(-1)", "Sommerfeld_factor_at_300_K": 130.0}}, "agreement_between_methods": {"the_level_lies": {"in the gap's upper half": "HSE06, DD-r²SCAN, HISS and r²SCAN"}, "the_electron's_capture_is": {"inverted": "HSE06, DD-r²SCAN, HISS and r²SCAN"}, "the_hole's_capture_is": {"inverted": "HSE06, DD-r²SCAN, HISS and r²SCAN"}, "range_of_λ_among_the_hybrids_as_percent_of_its_mean": 18}, "atoms_in_HSE06": {"orbital_that_takes_the_carrier": "By Löwdin's projections at x = 0.5 and one k-point, which can make like atoms differ, it has 42% on Ag1 (mostly d), 13% on O2 (mostly p), 13% on O1 (mostly p), 12% on O3 (mostly p) and 12% on O4 (mostly p), and 0% on the half of the atoms that is furthest from the defect.", "bonds_and_near_distances_that_change_most_Å_from_-1_to_-2": ["O4–Ag1 1.947 → 2.191", "O3–Ag1 1.947 → 2.191", "O1–Ag1 1.930 → 1.986", "O2–Ag1 1.930 → 1.986", "Si1–O4 1.597 → 1.550", "Si2–O3 1.597 → 1.550"], "columns": "atom | place at x = 0, in Å from the defect's middle | move to x = 1, in Å | moments at x = 0 and 1, in μB | Bader charges likewise", "nearest_atoms": ["Ag1 | 0.00 0.00 0.00 | 0.30 -0.52 0.00 | 0.00 0.58 | 1.37 1.12", "O1 | 1.77 0.50 -0.57 | 0.37 -0.39 0.19 | 0.00 0.10 | -1.38 -1.47", "O2 | -1.32 -1.28 0.57 | 0.15 -0.52 -0.19 | 0.00 0.10 | -1.38 -1.47", "O3 | 0.36 0.75 1.76 | -0.36 0.21 -0.18 | 0.00 0.07 | -1.36 -1.53", "O4 | -0.83 0.07 -1.76 | 0.00 0.42 0.18 | 0.00 0.07 | -1.36 -1.53", "Si1 | -2.40 0.12 -2.01 | 0.07 0.16 0.12 | 0.00 0.01 | 3.33 3.32", "Si2 | 1.10 2.14 2.01 | -0.17 0.02 -0.13 | 0.00 0.01 | 3.33 3.32"]}, "curves_in_HSE06": {"columns": "x | Q in u½Å | the cell's energy in eV above its own minimum, of Ag_Si(-1) | of Ag_Si(-2). Brackets mark a point that the curve leaves out, as one charge's electrons are changing their state there or before it, and a dash one that wasn't obtained.", "points": ["-0.84 | -7.66 | 2.596 | 3.830", "-0.64 | -5.83 | 1.411 | 2.841", "-0.45 | -4.08 | 0.624 | 2.146", "-0.31 | -2.78 | 0.262 | 1.769", "0.00 | 0.00 | 0.000 | 1.211", "0.17 | 1.51 | 0.046 | 0.964", "0.33 | 3.02 | 0.149 | 0.715", "0.50 | 4.54 | 0.272 | 0.462", "0.67 | 6.05 | 0.412 | 0.232", "0.83 | 7.56 | 0.591 | 0.064", "1.00 | 9.07 | 0.842 | 0.000", "1.25 | 11.36 | 1.422 | 0.169", "1.47 | 13.35 | 2.156 | 0.609", "1.71 | 15.49 | 3.203 | 1.401", "1.96 | 17.77 | 4.617 | 2.605"]}, "host_crystal": {"primitive_cell_Å": ["4.9192 0.0000 0.0000", "-2.4596 4.2602 0.0000", "0.0000 0.0000 5.4160"], "supercell_matrix": [[-2, 1, 0], [-2, -3, 0], [2, 1, 2]], "nearest_image_Å": 13, "means_over_directions_in_r²SCAN": {"optical_permittivity": 2.4, "static_permittivity": 4.5, "mean_longitudinal_optical_phonon_meV": 124}, "masses_of_one_band_and_valley_in_HSE06": {"electron": {"density_of_states": 0.49, "harmonic_mean": 0.49}, "hole": {"density_of_states": 4.2, "harmonic_mean": 3.0}}}, "notes_on_the_results": {"notes_with_values_in_HSE06_unless_they_name_another_method": ["At the other charge's structure Ag_Si(-1) has a lower electronic state than the one whose values are given: by 0.10 eV in HSE06 (net spin 0 μB), 0.23 eV in DD-r²SCAN (net spin 0 μB), 0.13 eV in HISS (net spin 0 μB) and 0.06 eV in r²SCAN (net spin 0 μB).", "In HSE06, DD-r²SCAN and HISS an atom moves by over 0.6 Å, so one straight vibration describes the change only roughly.", "In DD-r²SCAN and HISS the level stops moving along the line before it reaches the conduction band. An excited state, which an extended curve may follow, or other motions could still take it there, so this doesn't show that electrons are captured slowly.", "A level that involves a strongly relaxed state can depend on the cell. "]}, "run_times": ["HSE06 relaxation and search for lower electronic states in our DFT code, 3 runs (144 atoms): 18 to 53 s each on one H100.", "HSE06 in our DFT code: both charges' relaxations, the points of both curves, and the searches for lower electronic states (144 atoms): 175 s on one H100.", "HSE06 relaxation of the perfect supercell, and band edges in the primitive cell, in our DFT code (144 atoms): 15 s on one H200.", "HSE06 electron–phonon couplings with the band edges in our DFT code (144 atoms): 119 s on one H100.", "DD-r²SCAN in our DFT code: both charges' relaxations, the points of both curves, and the searches for lower electronic states (144 atoms): 233 s on one H100.", "DD-r²SCAN relaxation of the perfect supercell, and band edges in the primitive cell, in our DFT code (144 atoms): 14 s on one H200.", "HISS in our DFT code: both charges' relaxations, the points of both curves, and the searches for lower electronic states (144 atoms): 193 s on one H100.", "HISS relaxation of the perfect supercell, and band edges in the primitive cell, in our DFT code (144 atoms): 24 s on one H200.", "r²SCAN in our DFT code: both charges' relaxations, the points of both curves, and the searches for lower electronic states (144 atoms): 706 s on 32 vCPUs (AMD EPYC 9755).", "r²SCAN relaxation of the perfect supercell, and band edges in the primitive cell, in our DFT code (144 atoms): 10 s on 32 vCPUs (AMD EPYC)."]}